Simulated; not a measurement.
{"formula": "TlMnInBr6", "space_group": "P-31c", "property": "refractive index and optical absorption", "method": {"name": "r²SCAN+U+rVV10 by independent particles, moved to HSE06's gap, without excitons, local fields, phonons or spin–orbit coupling", "program": "dft", "known_error": "We have no test on magnets, and in our tests on 54 other crystals with direct gaps over 1.2 eV, it missed the refractive index measured below the gap by 3% on average."}, "notes": ["In a magnet one shift for all transitions is crude, and those within an ion's own shell, which colour many such crystals, are missing. If p, d or f levels of Tl form a band edge, spin–orbit coupling mixes them, which can brighten a weak or forbidden transition, though not one that parity forbids.", "The onsets share the error of HSE06's gap. In our tests on 44 magnetic insulators of 3d metals, HSE06 missed the measured gap, mostly an edge of absorption, by 0.7 eV on average, and was usually too wide.", "The remaining notes are on the crystal's structure and ground state.", "In our tests on five chlorides and bromides, the gap in r²SCAN with a U was up to 1.5 eV too narrow.", "r²SCAN+U+rVV10 can choose the wrong magnetic order, or give one to a crystal that really has none."], "caution": "Some of these results are doubtful; see the notes after them.", "structure": {"cell": {"a": 6.947, "c": 14.13}, "sites": [["Tl", "2b", 0, 0, 0], ["Mn", "2c", "1/3", "2/3", 0.25], ["In", "2d", "2/3", "1/3", 0.25], ["Br", "12i", -0.0002, 0.3711, 0.1399]], "relaxed_in": "r²SCAN+U+rVV10 (U = 1.7 eV on Mn)", "starting_structure": "a calculated one from the Alexandria database"}, "values": {"refractive_index_at_long_wavelengths": 1.98, "electronic_permittivity": 3.92, "refractive_index_at_589_nm": 2.05, "refractive_index_at_589_nm_by_polarisation": {"across c": 2.05, "along c": 2.06}, "birefringence_at_long_wavelengths": 0.001, "birefringence_at_589_nm": 0.001, "abbe_number": 17, "onset_of_direct_absorption_at_1_per_μm_eV": 3.25, "onset_above_band_gap_eV": 0.24, "onset_of_direct_absorption_at_10_per_μm_eV": 4.28, "direct_absorption_at_589_nm_per_μm": 0, "efficiency_of_an_ideal_solar_cell_0.5_μm_thick_by_direct_absorption_percent": 2.3}, "ground_state": {"method": "r²SCAN+U+rVV10", "program": "dft", "energy_above_hull_meV_per_atom": 31, "magnetic_order": "antiferromagnetic"}, "notes_on_the_results": {"notes": ["Every transition is moved up by 0.57 eV, which makes the least direct gap 3.23 eV, as in HSE06. The band gap in HSE06 is 3.00 eV, and without phonons nothing is absorbed between the two.", "The transition across r²SCAN+U+rVV10's least direct gap is weak: its Kane energy 2|p|²/m is 0.09 eV, as a mean over polarisations (0.00 across c and 0.26 along c). The first transition at that point whose mean Kane energy is 1 eV or more lies 0.90 eV higher.", "The polarisations' onsets lie close together: their spread, from where one reaches 1 per μm to where all do, is 0.04 eV.", "Up to 10 eV, the mean ε₂, smoothed by 0.1 eV, has peaks of 0.61 at 3.5 eV, 6.1 at 6.3 eV and 4.5 at 8.9 eV.", "Sunlight (AM1.5G) offers 1.8 mA/cm² above the band gap of 3.00 eV, of which a film 500 nm thick on a mirror, with no reflection at its front, absorbs 0.9 by direct transitions. With only the radiative loss of a perfect absorber with that gap, a film's efficiency would be 2.3%.", "The order of its spins splits polarisations that the given structure makes alike, so the spread of the onsets is unsure, and the birefringence may owe something to that order."]}, "run_times": {"this_property": ["HSE06 single point with band energies (36 atoms, 4 k-points, bands at 10 k-points, spin-polarised): 5.2 min on 32 vCPUs (Intel Xeon).", "r²SCAN+U+rVV10 single point with independent-particle optics (36 atoms, 54 k-points, 388 bands, k·p interpolation between the k-points, spin-polarised): 9.8 min on 16 vCPUs (Intel Xeon).", "r²SCAN+U+rVV10 single point with independent-particle optics (36 atoms, 54 k-points, 1 k-point for the optics, 102 empty bands, spin-polarised): 3.1 min on 16 vCPUs (Intel Xeon).", "Together these used 6.2 vCPU-hours."]}}